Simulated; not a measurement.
{"formula": "In10SnS14", "space_group": "Pm", "property": "elastic stiffness", "method": {"name": "r²SCAN, from the stresses under small strains with the atoms relaxed, at 0 K", "program": "dft", "known_error": "In our tests of r²SCAN on semiconductors and insulators without moments, the bulk modulus was typically 6% from the measured one (167 crystals), and the shear modulus 4%, mostly too high (57)."}, "notes": ["The values leave out spin–orbit coupling.", "The remaining notes are on the crystal's structure and ground state.", "The gap in r²SCAN is typically 20 to 30% too narrow, by our tests."], "caution": "Some of these results are doubtful; see the notes after them.", "structure": {"cell": {"a": 9.095, "b": 3.908, "c": 17.083, "beta": 101}, "sites": [["In", "1a", 0, 0, 0], ["In", "1a", 0.0162, 0, 0.5114], ["In", "1a", 0.2227, 0, 0.4116], ["In", "1a", 0.3954, 0, 0.661], ["In", "1a", 0.6939, 0, 0.1315], ["In", "1b", 0.0548, 0.5, 0.2067], ["In", "1b", 0.1135, 0.5, 0.7493], ["In", "1b", 0.3665, 0.5, 0.0617], ["In", "1b", 0.6728, 0.5, 0.5584], ["In", "1b", 0.8412, 0.5, 0.8019], ["Sn", "1a", 0.6596, 0, 0.3346], ["S", "1a", 0.1842, 0, 0.1377], ["S", "1a", 0.2899, 0, 0.7882], ["S", "1a", 0.4718, 0, 0.5166], ["S", "1a", 0.4939, 0, 0.0084], ["S", "1a", 0.7772, 0, 0.8828], ["S", "1a", 0.854, 0, 0.6125], ["S", "1a", 0.9001, 0, 0.2625], ["S", "1b", 0.1398, 0.5, 0.9515], ["S", "1b", 0.1864, 0.5, 0.6076], ["S", "1b", 0.2741, 0.5, 0.3286], ["S", "1b", 0.5573, 0.5, 0.195], ["S", "1b", 0.5877, 0.5, 0.6968], ["S", "1b", 0.8011, 0.5, 0.4325], ["S", "1b", 0.8535, 0.5, 0.0771]], "relaxed_in": "r²SCAN", "starting_structure": "a calculated one from the Alexandria database"}, "values": {"bulk_modulus_GPa": null, "shear_modulus_GPa": null, "young_modulus_GPa": null, "poisson_ratio": null, "elastically_stable": null, "elastic_constants_GPa": null, "density_g_per_cm3": 4.78}, "measured": ["Measured on In5Sn0.5S7 (alloy, monoclinic): density 4.88 g/cm³ (X-ray).", "Measured on In5Sn0.5S7 (alloy, monoclinic): density 4.89 g/cm³."], "ground_state": {"method": "r²SCAN", "program": "dft", "energy_above_hull_meV_per_atom": 25, "magnetic_order": "none"}, "notes_on_the_results": {"notes": ["A strain of about 1% moves atoms by up to 0.18 Å, too far for the stresses to be taken as linear in it, so there are no reliable elastic constants. The crystal is very soft along that motion, or unstable. Atoms of the site In2, counting that element's sites in the structure's order, move furthest, one of them roughly along b, under the strain ε₂ = +1%, ε₄ = −1.5% (x along a and y in the plane of a and b).", "A linear fit to the stresses all the same gives, in GPa, C₁₁ = 77.1, C₁₂ = 18.2, C₁₃ = 22.7, C₂₂ = 86.3, C₂₃ = 26.5, C₃₃ = 61.2, C₄₄ = 22.4, C₅₅ = 19.9, C₆₆ = 10.7, C₁₅ = −1.6, C₂₅ = 2.0, C₃₅ = 5.0, C₄₆ = −0.9 (atoms relaxed under strains of about 1%, x along a and y in the plane of a and b). Hill's mean of those gives a bulk modulus of 39.6 GPa and a shear modulus of 19.7 GPa. These numbers may be far off, and don't count as results."]}, "run_times": {"this_property": ["r²SCAN relaxation in a fixed cell for the elastic constants, 8 runs (25 atoms, 36 k-points): from 32 s (7 steps) to 2.9 min (9 steps) on 16 vCPUs, summing to 10 min."]}}